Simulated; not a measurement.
{"film": "amorphous In–Ga–Zn oxide (In:Ga:Zn = 2:1:3)", "defect": "none", "method": "Plane-wave PAW DFT in VASP 6.6.1, with the potentials In_d, Ga_d_GW, Zn, O and H, at 450 eV, in a periodic amorphous cell of about 72 metal atoms, made self-consistent at the one k-point (¼, ¼, ¼). Each run begins with a rough one in PBEsol, which in a charged cell gives a BRMIX warning, as it starts from neutral atoms. Every run is a single point at a structure that r²SCAN relaxed in our DFT code, in a cell that a learned potential had quenched. The O K edge is the absorption of X-rays by one O's 1s electron, in the dipole approximation, as the mean of three polarisations. The cell is made self-consistent, without spin, with a whole 1s electron or half of one taken from that O and from the cell, in the meta-GGA r²SCAN or LAK. With that density held, the empty levels are found at four special k-points. A line's energy is its level, plus the cost in total energy of the whole hole in the same functional, plus one constant for each method, which puts crystalline ZnO's highest peak at 537.6 eV, the median of seven published spectra, which span 1.1 eV. Lines are Gaussians, 1 eV wide at half height, and there are no vibrations or excitations of a second electron. Everything is for 528 to 548 eV. The edge is where the cross-section first reaches 0.25 Mb, the mean energy is weighted by it, and a peak is a maximum that stands out by 3% of the highest. An initial-state shift is the depth of r²SCAN's 1s level with no hole, less the mean in the perfect cell. The O were drawn at random. In, Ga and Zn count as bonded to O within 2.65, 2.35 and 2.5 Å, and to H within 2.45, 2.2 and 2.25, and H to O within 1.3.", "film's_making": "The film is modelled by 7 cubic, periodic and stoichiometric cells of 162 atoms, with no surface and no hydrogen of their own. A learned potential cooled each from a melt, at 10 K/ps from 1,900 to 700 K, at no pressure. 3 more of this film's cells were dropped for beginning to crystallise. r²SCAN relaxed the cells to zero pressure, though a cube keeps a shear stress of about 1 GPa, and aged them: it put a vacancy (neutral, and +2) or a proton at each O, or a hydride beside each metal atom, relaxed, undid that and relaxed again, and kept any form that was over 0.04 eV lower with no O–O or metal–metal bond. A wider search can still find lower ones. A sputtered or ALD film isn't made so, and its structure may differ.", "known_errors": "At three sites in r²SCAN with a whole hole, a 3×3×3 mesh in place of the four k-points changed the cross-section by 1% on average, and moved the edge and peaks by at most 0.1 eV, though a faint peak can come or go. No larger cell was tried, and no second code has repeated a spectrum.", "lab_check": "Six measured peaks of crystalline β-Ga₂O₃, In₂O₃ and Mg(OH)₂ were compared with our nearest ones. On the scale that we had fixed beforehand, from the highest peaks of ZnO and MgO, r²SCAN's with a whole hole were 1.0 eV off on average, or 30% of the peaks' spacing, which misses our bar of 15%. That matched different peaks of MgO, so after seeing the spectra we set the scale here on ZnO alone. On it the miss is 0.5 eV (15%) with a whole hole in either functional, which is no fresh test. Half a hole does as well on the oxides, but gives no separate first peak in the hydroxide. The heights weren't checked, and we found no measured spectrum of a film like these or of a defect.", "series": "O K edges: perfect cells of amorphous In–Ga–Zn oxide (In:Ga:Zn = 2:1:3)", "cell": {"name": "cell 2", "atoms": "In24 Ga12 Zn36 O90", "side_Å": 12.63, "film's_density_g/cm³": 6.06}, "atoms": [{"O": "atom 93", "neighbours_(and_how_many_O_each_metal_has)": "Zn at 2.01 Å (4 O), In at 2.14 Å (5 O), In at 2.14 Å (5 O), In at 2.37 Å (5 O)", "initial-state_shift_in_r²SCAN_eV": 0.16, "cross-section_in_Mb_at_every_0.5_eV_from_528_eV": {"r²SCAN, whole hole": "0.00 0.00 0.00 0.00 0.00 0.02 0.07 0.19 0.50 0.95 1.14 0.98 0.73 0.64 0.66 0.61 0.62 0.73 0.77 0.74 0.71 0.74 0.76 0.72 0.63 0.53 0.43 0.35 0.33 0.31 0.29 0.29 0.29 0.30 0.29 0.28 0.28 0.27 0.28 0.30 0.32"}, "peaks_in_eV_(and_Mb)": {"r²SCAN, whole hole": "533.0 (1.14), 536.9 (0.77), 538.8 (0.76)", "r²SCAN, half a hole": "533.1 (1.22), 538.6 (1.00)", "LAK, whole hole": "532.9 (1.13), 537.0 (0.73), 539.0 (0.72)"}, "edge_eV": {"r²SCAN, whole hole": 531.63, "r²SCAN, half a hole": 531.49, "LAK, whole hole": 531.59}, "mean_energy_eV": {"r²SCAN, whole hole": 538.0, "r²SCAN, half a hole": 538.13, "LAK, whole hole": 537.97}}, {"O": "atom 94", "neighbours_(and_how_many_O_each_metal_has)": "Zn at 1.94 Å (4 O), Zn at 2.03 Å (4 O), In at 2.10 Å (6 O), Zn at 2.13 Å (4 O)", "initial-state_shift_in_r²SCAN_eV": 0.08, "cross-section_in_Mb_at_every_0.5_eV_from_528_eV": {"r²SCAN, whole hole": "0.00 0.00 0.00 0.00 0.00 0.02 0.06 0.14 0.29 0.46 0.55 0.64 0.77 0.98 1.11 1.07 1.03 0.99 0.92 0.83 0.76 0.68 0.60 0.51 0.47 0.47 0.44 0.41 0.41 0.43 0.41 0.35 0.30 0.29 0.30 0.31 0.31 0.30 0.30 0.32 0.31"}, "peaks_in_eV_(and_Mb)": {"r²SCAN, whole hole": "535.0 (1.11)", "r²SCAN, half a hole": "536.3 (1.21)", "LAK, whole hole": "535.0 (1.08), 542.6 (0.41)"}, "edge_eV": {"r²SCAN, whole hole": 531.88, "r²SCAN, half a hole": 531.62, "LAK, whole hole": 531.83}, "mean_energy_eV": {"r²SCAN, whole hole": 538.32, "r²SCAN, half a hole": 538.56, "LAK, whole hole": 538.27}}, {"O": "atom 100", "neighbours_(and_how_many_O_each_metal_has)": "Zn at 1.90 Å (4 O), Zn at 1.99 Å (5 O), In at 2.18 Å (5 O), Ga at 2.19 Å (5 O)", "initial-state_shift_in_r²SCAN_eV": -0.53, "cross-section_in_Mb_at_every_0.5_eV_from_528_eV": {"r²SCAN, whole hole": "0.00 0.00 0.00 0.00 0.01 0.02 0.07 0.15 0.29 0.47 0.77 1.09 1.09 0.85 0.66 0.55 0.54 0.61 0.64 0.63 0.70 0.82 0.84 0.83 0.80 0.65 0.53 0.46 0.42 0.42 0.43 0.41 0.38 0.35 0.35 0.36 0.37 0.37 0.36 0.35 0.34"}, "peaks_in_eV_(and_Mb)": {"r²SCAN, whole hole": "533.7 (1.14), 538.8 (0.85)", "r²SCAN, half a hole": "533.8 (1.13), 539.7 (1.05)", "LAK, whole hole": "533.6 (1.10), 539.7 (0.81)"}, "edge_eV": {"r²SCAN, whole hole": 531.88, "r²SCAN, half a hole": 531.82, "LAK, whole hole": 531.79}, "mean_energy_eV": {"r²SCAN, whole hole": 538.67, "r²SCAN, half a hole": 538.89, "LAK, whole hole": 538.66}}, {"O": "atom 110", "neighbours_(and_how_many_O_each_metal_has)": "Ga at 1.77 Å (4 O), Zn at 1.88 Å (4 O), Zn at 1.97 Å (4 O)", "initial-state_shift_in_r²SCAN_eV": -0.43, "cross-section_in_Mb_at_every_0.5_eV_from_528_eV": {"r²SCAN, whole hole": "0.00 0.00 0.00 0.00 0.00 0.01 0.04 0.09 0.17 0.28 0.39 0.50 0.67 0.95 1.13 1.06 0.99 0.96 0.89 0.88 0.85 0.72 0.54 0.46 0.45 0.51 0.54 0.51 0.49 0.50 0.46 0.37 0.33 0.32 0.33 0.35 0.36 0.37 0.38 0.36 0.37"}, "peaks_in_eV_(and_Mb)": {"r²SCAN, whole hole": "535.0 (1.13), 540.9 (0.54)", "r²SCAN, half a hole": "537.7 (1.18), 542.2 (0.71)", "LAK, whole hole": "534.9 (1.13), 540.9 (0.53)"}, "edge_eV": {"r²SCAN, whole hole": 532.36, "r²SCAN, half a hole": 532.58, "LAK, whole hole": 532.27}, "mean_energy_eV": {"r²SCAN, whole hole": 538.81, "r²SCAN, half a hole": 539.19, "LAK, whole hole": 538.75}}, {"O": "atom 87", "neighbours_(and_how_many_O_each_metal_has)": "Ga at 1.93 Å (4 O), Zn at 1.97 Å (4 O), Ga at 2.01 Å (5 O), Zn at 2.19 Å (5 O)", "initial-state_shift_in_r²SCAN_eV": 0.44, "cross-section_in_Mb_at_every_0.5_eV_from_528_eV": {"r²SCAN, whole hole": "0.00 0.00 0.00 0.00 0.00 0.00 0.01 0.02 0.07 0.17 0.33 0.59 1.05 1.60 1.75 1.34 0.91 0.73 0.63 0.60 0.61 0.60 0.63 0.70 0.59 0.45 0.40 0.37 0.32 0.31 0.33 0.32 0.31 0.31 0.35 0.39 0.39 0.40 0.43 0.47 0.49"}, "peaks_in_eV_(and_Mb)": {"r²SCAN, whole hole": "534.8 (1.77), 539.5 (0.70)", "r²SCAN, half a hole": "535.0 (1.73), 539.3 (0.91)", "LAK, whole hole": "534.8 (1.71), 539.5 (0.66)"}, "edge_eV": {"r²SCAN, whole hole": 532.78, "r²SCAN, half a hole": 532.85, "LAK, whole hole": 532.74}, "mean_energy_eV": {"r²SCAN, whole hole": 538.61, "r²SCAN, half a hole": 538.87, "LAK, whole hole": 538.58}}, {"O": "atom 73", "neighbours_(and_how_many_O_each_metal_has)": "Zn at 1.95 Å (4 O), Zn at 2.02 Å (4 O), In at 2.14 Å (5 O), In at 2.35 Å (5 O)", "initial-state_shift_in_r²SCAN_eV": 0.45, "cross-section_in_Mb_at_every_0.5_eV_from_528_eV": {"r²SCAN, whole hole": "0.00 0.00 0.00 0.00 0.00 0.00 0.02 0.08 0.24 0.52 0.89 1.15 1.16 1.06 0.96 0.96 0.89 0.77 0.71 0.65 0.55 0.46 0.39 0.41 0.48 0.53 0.51 0.42 0.37 0.36 0.36 0.36 0.37 0.36 0.32 0.28 0.29 0.31 0.33 0.35 0.36"}, "peaks_in_eV_(and_Mb)": {"r²SCAN, whole hole": "533.7 (1.17), 540.6 (0.53)", "r²SCAN, half a hole": "534.2 (1.11), 535.5 (1.19), 540.4 (0.67)", "LAK, whole hole": "533.7 (1.19), 540.7 (0.51)"}, "edge_eV": {"r²SCAN, whole hole": 532.02, "r²SCAN, half a hole": 531.91, "LAK, whole hole": 531.95}, "mean_energy_eV": {"r²SCAN, whole hole": 538.18, "r²SCAN, half a hole": 538.33, "LAK, whole hole": 538.14}}, {"O": "atom 147", "neighbours_(and_how_many_O_each_metal_has)": "Ga at 1.86 Å (4 O), Zn at 2.02 Å (4 O), Zn at 2.04 Å (4 O), In at 2.20 Å (5 O)", "initial-state_shift_in_r²SCAN_eV": 0.63, "cross-section_in_Mb_at_every_0.5_eV_from_528_eV": {"r²SCAN, whole hole": "0.00 0.00 0.00 0.00 0.00 0.00 0.00 0.02 0.07 0.20 0.42 0.67 0.88 1.06 1.13 0.99 0.82 0.82 0.98 1.21 1.20 1.00 0.84 0.74 0.67 0.54 0.41 0.32 0.27 0.24 0.22 0.23 0.26 0.28 0.27 0.29 0.32 0.33 0.29 0.27 0.27"}, "peaks_in_eV_(and_Mb)": {"r²SCAN, whole hole": "534.9 (1.13), 537.7 (1.24), 546.2 (0.33)", "r²SCAN, half a hole": "534.8 (1.07), 537.8 (1.47), 545.8 (0.38)", "LAK, whole hole": "534.9 (1.10), 537.7 (1.17), 546.3 (0.32)"}, "edge_eV": {"r²SCAN, whole hole": 532.64, "r²SCAN, half a hole": 532.51, "LAK, whole hole": 532.59}, "mean_energy_eV": {"r²SCAN, whole hole": 538.39, "r²SCAN, half a hole": 538.76, "LAK, whole hole": 538.37}}, {"O": "atom 144", "neighbours_(and_how_many_O_each_metal_has)": "Zn at 1.96 Å (4 O), Zn at 1.98 Å (4 O), In at 2.08 Å (5 O), In at 2.51 Å (6 O)", "initial-state_shift_in_r²SCAN_eV": -0.06, "cross-section_in_Mb_at_every_0.5_eV_from_528_eV": {"r²SCAN, whole hole": "0.00 0.00 0.00 0.00 0.01 0.04 0.12 0.27 0.46 0.65 0.88 0.93 0.89 0.80 0.68 0.61 0.58 0.61 0.66 0.72 0.82 0.88 0.81 0.68 0.56 0.53 0.49 0.45 0.41 0.36 0.30 0.30 0.32 0.31 0.28 0.28 0.34 0.39 0.37 0.34 0.33"}, "peaks_in_eV_(and_Mb)": {"r²SCAN, whole hole": "533.3 (0.93), 538.5 (0.88), 546.5 (0.39)", "r²SCAN, half a hole": "533.7 (0.94), 536.1 (0.78), 538.6 (1.03), 546.2 (0.44)", "LAK, whole hole": "533.3 (0.94), 538.5 (0.85), 546.5 (0.38)"}, "edge_eV": {"r²SCAN, whole hole": 531.46, "r²SCAN, half a hole": 531.31, "LAK, whole hole": 531.42}, "mean_energy_eV": {"r²SCAN, whole hole": 538.32, "r²SCAN, half a hole": 538.47, "LAK, whole hole": 538.28}}], "mean_spectrum_of_those_atoms": {"cross-section_in_Mb_at_every_0.5_eV_from_528_eV": {"r²SCAN, whole hole": "0.00 0.00 0.00 0.00 0.00 0.01 0.05 0.12 0.26 0.46 0.67 0.82 0.91 0.99 1.01 0.90 0.80 0.78 0.78 0.78 0.78 0.74 0.68 0.63 0.58 0.53 0.47 0.41 0.38 0.36 0.35 0.33 0.32 0.31 0.31 0.32 0.33 0.34 0.34 0.34 0.35", "r²SCAN, half a hole": "0.00 0.00 0.00 0.00 0.01 0.04 0.09 0.17 0.29 0.46 0.65 0.77 0.86 0.97 1.00 0.97 0.94 0.92 0.92 0.97 0.99 0.94 0.87 0.84 0.79 0.70 0.60 0.53 0.50 0.47 0.44 0.41 0.39 0.37 0.37 0.38 0.38 0.38 0.38 0.39 0.39", "LAK, whole hole": "0.00 0.00 0.00 0.00 0.00 0.02 0.05 0.13 0.28 0.48 0.69 0.82 0.90 0.98 0.97 0.86 0.76 0.74 0.73 0.75 0.74 0.70 0.65 0.61 0.56 0.51 0.46 0.40 0.36 0.35 0.34 0.32 0.31 0.31 0.31 0.31 0.33 0.33 0.34 0.34 0.34"}, "peaks_in_eV_(and_Mb)": {"r²SCAN, whole hole": "534.8 (1.02)", "r²SCAN, half a hole": "534.9 (1.00), 537.9 (0.99)", "LAK, whole hole": "534.7 (0.99)"}, "edge_eV": {"r²SCAN, whole hole": 531.97, "r²SCAN, half a hole": 531.85, "LAK, whole hole": 531.92}, "mean_energy_eV": {"r²SCAN, whole hole": 538.42, "r²SCAN, half a hole": 538.65, "LAK, whole hole": 538.38}}, "run_times": ["r²SCAN ground state, with core levels and field gradients, in VASP (162 atoms): 1,687 s on 16 vCPUs (Intel Xeon).", "r²SCAN single point with a core hole, and its absorption at that density, in VASP, 8 runs (162 atoms): 1,661 to 2,440 s each on 16 vCPUs (AMD EPYC, Intel Xeon).", "r²SCAN single point with half a core hole, and its absorption at that density, in VASP, 8 runs (162 atoms): 1,730 to 2,988 s each on 16 vCPUs (AMD EPYC, Intel Xeon).", "LAK single point with a core hole, and its absorption at that density, in VASP, 8 runs (162 atoms): 1,662 to 2,940 s each on 16 vCPUs (AMD EPYC, Intel Xeon).", "LAK ground state, with core levels and field gradients, in VASP (162 atoms): 448 s on 16 vCPUs (AMD EPYC)."]}